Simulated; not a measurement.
{"formula": "CrFeP", "space_group": "P-62m", "property": "relaxed structure and formation energy", "method": {"name": "r²SCAN", "program": "dft", "known_error": "On magnetic metals in our tests, it missed measured formation enthalpies by 0.08 eV per atom and volumes by 2% on average. Its competing phases and elements may have used any of our builds. Put on one zero, their energies agreed within 0.13 meV per atom in nine of ten, but about one magnetic run in fifty ended in another state."}, "notes": ["A learned potential took the relaxation's first steps, and DFT finished it. No distortion of lower symmetry was looked for, except any that an order of spins or orbitals brings, so the crystal may be unstable against one.", "The hull is built from a list of measured and predicted phases of these elements, in the same method. Most of those were relaxed by a learned potential and then loosely by DFT, which in a few left the potential's cell as it was.", "In our tests the cohesive energies of 22 transition metals missed by 0.4 eV per atom on average, and a compound carries its elements' errors in proportion.", "The states at the Fermi level are averaged over about 0.1 eV.", "A label such as P1 counts that element's sites, in the structure's order.", "r²SCAN puts the magnetic metals Cr, Fe and Co too low in energy beside many of their compounds, so one that has been made can seem unstable, most of all where that element is among its competing phases. In our tests, the formation energies of CoSb, Co₂P, Zr₂Co, HfCo₂, FeGe, FeSi and Cr₃Si lay about 0.1 to 0.2 eV per atom above measured ones, but those of Pt's alloys with Cr or Fe (CrPt₃, FePt, FePt₃ and Fe₃Pt) lay about as far below.", "A non-collinear magnetic order, of which none was calculated, may be lower.", "r²SCAN can give a metal moments that are too large, or that the real one lacks, and can choose the wrong order.", "r²SCAN's large moments on Cr made several metals' volumes over 5% too large in our tests."], "caution": "Some of these results are doubtful; see the notes after them.", "structure": {"cell": {"a": 5.813, "c": 3.548}, "sites": [["Cr", "3f", 0.4135, 0, 0], ["Fe", "3g", 0.7501, 0, 0.5], ["P", "1a", 0, 0, 0], ["P", "2d", "1/3", "2/3", 0.5]], "relaxed_in": "r²SCAN", "before_relaxation": {"source": "a calculated one from the Open Quantum Materials Database", "space_group": "P-62m", "cell": {"a": 5.714, "c": 3.514}, "sites": [["Cr", "3f", 0.4113, 0, 0], ["Fe", "3g", 0.7468, 0, 0.5], ["P", "1a", 0, 0, 0], ["P", "2d", "1/3", "2/3", 0.5]]}}, "values": {"formation_energy_eV_per_atom": -0.458, "energy_above_hull_meV_per_atom": 53, "cohesive_energy_eV_per_atom": 4.3, "band_gap_eV": 0.0, "states_at_fermi_level_per_eV_per_atom": 0.36, "unenhanced_sommerfeld_coefficient_mJ_per_K2_per_mol_of_atoms": 0.84, "density_g_per_cm3": 6.66, "volume_Å3_per_atom": 11.54, "magnetic_order": "antiferromagnetic", "kind_of_order_is_decided_in_this_method": true, "net_moment_μB_per_formula_unit": 0.0, "dimensions_of_bonding": 3, "is_polar": false, "nearest_neighbours_Å": {"Fe–P": 2.22, "Cr–P": 2.4}, "neighbours": {"Cr": "5 P (1 at 2.40 and 4 at 2.49 Å), 6 Fe (2 at 2.64 and 4 at 2.75 Å) and 4 Cr at 3.03 Å", "Fe": "4 P (2 at 2.22 and 2 at 2.29 Å), 2 Fe at 2.52 Å and 6 Cr (2 at 2.64 and 4 at 2.75 Å) [FeP₄ tetrahedron, angles 98 to 115°]", "P1": "6 Fe at 2.29 Å and 3 Cr at 2.40 Å [PFe₆Cr₃ tricapped trigonal prism]", "P2": "3 Fe at 2.22 Å and 6 Cr at 2.49 Å [PFe₃Cr₆ tricapped trigonal prism]"}, "lowest_mixture_of_other_formulas": [{"formula": "CrP", "space_group": "Pnma", "share_of_atoms": 0.667, "formation_energy_eV_per_atom": -0.571, "structure_is_from": "the Materials Project"}, {"formula": "Fe", "share_of_atoms": 0.333}], "energy_above_that_mixture_meV_per_atom": -77}, "measured": ["Measured on CrFeP (Pnma): volume 11.55 Å³/atom (diffraction)."], "notes_on_the_results": {"notes": ["Through its 5 P, Cr shares edges with 6 Cr and 6 Fe, and corners with 10 Cr (Cr–P–Cr 120 to 139°) and 6 Fe. Through its 4 P, Fe shares edges with 6 Cr and 2 Fe, and corners with 6 Cr and 10 Fe (Fe–P–Fe 101 to 143°).", "The formation energy is relative to antiferromagnetic bcc Cr, ferromagnetic bcc Fe and black P (measured enthalpies usually start from red P or else from white P, which lies higher).", "The crystal lies 53 meV per atom above another structure of this formula, a measured one (COD 9013159) in space group Pnma. That structure has a formation energy of −0.511 eV per atom and 11.5 Å³ per atom, and is listed with 12 atoms in its primitive cell. On its own mesh of k-points, that structure's gap is 0.6 eV in r²SCAN (a full calculation may find another magnetic order, and a gap that differs by about 1 eV).", "In its magnetic order, a distortion shifts atoms by up to 0.04 Å, which is averaged out in the structure that is given."]}, "run_times": {"relaxation_and_ground_state": ["The learned potential PET-OMat, first guess at the structure, which DFT may not use (9 atoms): 4 s on 4 vCPUs (AMD EPYC).", "r²SCAN single point, 2 runs (spin-polarised): 2.4 min (18 atoms, 48 k-points) and 2.7 min (9 atoms, 112 k-points) on 4 vCPUs (Intel Xeon).", "r²SCAN relaxation, 10 runs (spin-polarised): from 9 s (9 atoms, 432 k-points, 2 steps) to 34 s (18 atoms, 180 k-points, 6 steps) on 16 vCPUs, summing to 3.4 min.", "r²SCAN single point, 18 runs (9 atoms): from 10 s (539 k-points, light settings) to 84 s (539 k-points, spin-polarised, light settings) on 4 vCPUs (Intel Xeon), summing to 10 min.", "r²SCAN single point, 15 runs (spin-polarised): from 10 s to 2.5 min (both of those: 18 atoms, 294 k-points, light settings) on 16 vCPUs, summing to 8.8 min.", "r²SCAN single point with band energies (18 atoms, 440 k-points, bands at 210 k-points, spin-polarised): 54 s on 16 vCPUs (Intel Xeon).", "Together these used 4.5 vCPU-hours."]}}